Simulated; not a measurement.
{"formula": "C8H14N18", "space_group": "P2_1/c", "property": "electric field gradients and quadrupole couplings", "method": {"name": "r²SCAN+rVV10", "program": "dft", "known_error": "In our tests on 74 crystals, 83 quadrupole couplings of various elements lay typically 10% from the measured ones, and within 25% four times in five, though small ones can be far off."}, "notes": ["The gradients are for atoms at rest. Vzz is the tensor's principal value of largest size. A coupling is the size of eQVzz/h, for the isotope's tabulated quadrupole moment Q (Stone, IAEA, INDC(NDS)-0833, 2021). A site's number counts its element's sites in the structure's order.", "Our tests had no ²H, and no ¹⁴N in a molecule. Where water or a CH₃, NH₃ or NH₄ group turns, a measured coupling is an average, and can be far smaller.", "The remaining notes are on the crystal's structure and ground state.", "In a crystal of molecules, the gap in r²SCAN+rVV10 was typically 35 to 45% narrower than by G₀W₀ in our tests."], "caution": "Some of these results are doubtful; see the notes after them.", "structure": {"cell": {"a": 5.664, "b": 6.965, "c": 19.045, "beta": 98.02}, "sites": [["C", "4e", 0.0159, 0.0413, 0.4078], ["C", "4e", 0.2416, 0.6137, 0.4712], ["C", "4e", 0.3687, 0.1249, 0.3478], ["C", "4e", 0.4183, 0.1003, 0.2799], ["H", "4e", 0.0219, 0.5224, 0.6528], ["H", "4e", 0.0847, 0.0921, 0.5944], ["H", "4e", 0.1046, 0.6635, 0.0946], ["H", "4e", 0.1438, 0.0495, 0.456], ["H", "4e", 0.3148, 0.0162, 0.1513], ["H", "4e", 0.4303, 0.6352, 0.2461], ["H", "4e", 0.4681, 0.185, 0.3955], ["N", "4e", 0.0572, 0.5212, 0.7857], ["N", "4e", 0.0832, 0.552, 0.5152], ["N", "4e", 0.1504, 0.0497, 0.3483], ["N", "4e", 0.193, 0.5552, 0.677], ["N", "4e", 0.2225, 0.0123, 0.2453], ["N", "4e", 0.2488, 0.5691, 0.4029], ["N", "4e", 0.4201, 0.7325, 0.4963], ["N", "4e", 0.4372, 0.6628, 0.3864], ["N", "4e", 0.4599, 0.2387, 0.5575]], "relaxed_in": "r²SCAN+rVV10", "starting_structure": "a measured one from the Crystallography Open Database"}, "values": {"sites": {"C1": {"Vzz_1e21_V_per_m2": 4.45, "asymmetry": 0.04}, "C2": {"Vzz_1e21_V_per_m2": -0.7, "asymmetry": 0.75}, "C3": {"Vzz_1e21_V_per_m2": -3.16, "asymmetry": 0.19}, "C4": {"Vzz_1e21_V_per_m2": -2.51, "asymmetry": 0.7}, "H1": {"Vzz_1e21_V_per_m2": 2.52, "asymmetry": 0.22, "isotope": "2H", "quadrupole_coupling_size_MHz": 0.174, "highest_NQR_line_MHz": 0.14}, "H2": {"Vzz_1e21_V_per_m2": 2.7, "asymmetry": 0.08, "isotope": "2H", "quadrupole_coupling_size_MHz": 0.186, "highest_NQR_line_MHz": 0.143}, "H3": {"Vzz_1e21_V_per_m2": 2.7, "asymmetry": 0.08, "isotope": "2H", "quadrupole_coupling_size_MHz": 0.187, "highest_NQR_line_MHz": 0.144}, "H4": {"Vzz_1e21_V_per_m2": 2.68, "asymmetry": 0.11, "isotope": "2H", "quadrupole_coupling_size_MHz": 0.185, "highest_NQR_line_MHz": 0.144}, "H5": {"Vzz_1e21_V_per_m2": 2.91, "asymmetry": 0.2, "isotope": "2H", "quadrupole_coupling_size_MHz": 0.201, "highest_NQR_line_MHz": 0.161}, "H6": {"Vzz_1e21_V_per_m2": 2.91, "asymmetry": 0.09, "isotope": "2H", "quadrupole_coupling_size_MHz": 0.201, "highest_NQR_line_MHz": 0.155}, "H7": {"Vzz_1e21_V_per_m2": 2.52, "asymmetry": 0.09, "isotope": "2H", "quadrupole_coupling_size_MHz": 0.174, "highest_NQR_line_MHz": 0.135}, "N1": {"Vzz_1e21_V_per_m2": 8.71, "asymmetry": 0.42, "Vzz_axis": "at 37° to its shortest bond (to N)", "isotope": "14N", "quadrupole_coupling_size_MHz": 4.31, "highest_NQR_line_MHz": 3.69}, "N2": {"Vzz_1e21_V_per_m2": -10.7, "asymmetry": 0.22, "Vzz_axis": "at 59° to its shortest bond (to N)", "isotope": "14N", "quadrupole_coupling_size_MHz": 5.28, "highest_NQR_line_MHz": 4.26}, "N3": {"Vzz_1e21_V_per_m2": -5.01, "asymmetry": 0.98, "isotope": "14N", "quadrupole_coupling_size_MHz": 2.48, "highest_NQR_line_MHz": 2.46}, "N4": {"Vzz_1e21_V_per_m2": 11.8, "asymmetry": 0.82, "Vzz_axis": "towards a neighbouring N", "isotope": "14N", "quadrupole_coupling_size_MHz": 5.83, "highest_NQR_line_MHz": 5.57}, "N5": {"Vzz_1e21_V_per_m2": -4.56, "asymmetry": 0.64, "Vzz_axis": "at 88° to its shortest bond (to N)", "isotope": "14N", "quadrupole_coupling_size_MHz": 2.25, "highest_NQR_line_MHz": 2.05}, "N6": {"Vzz_1e21_V_per_m2": -7.78, "asymmetry": 0.4, "Vzz_axis": "at 64° to its shortest bond (to N)", "isotope": "14N", "quadrupole_coupling_size_MHz": 3.84, "highest_NQR_line_MHz": 3.26}, "N7": {"Vzz_1e21_V_per_m2": -8.51, "asymmetry": 0.19, "Vzz_axis": "at 63° to its shortest bond (to N)", "isotope": "14N", "quadrupole_coupling_size_MHz": 4.2, "highest_NQR_line_MHz": 3.35}, "N8": {"Vzz_1e21_V_per_m2": -8.53, "asymmetry": 0.53, "Vzz_axis": "at 56° to its shortest bond (to N)", "isotope": "14N", "quadrupole_coupling_size_MHz": 4.22, "highest_NQR_line_MHz": 3.72}, "N9": {"Vzz_1e21_V_per_m2": -9.11, "asymmetry": 0.44, "Vzz_axis": "at 54° to its shortest bond (to N)", "isotope": "14N", "quadrupole_coupling_size_MHz": 4.5, "highest_NQR_line_MHz": 3.87}}}, "ground_state": {"method": "r²SCAN+rVV10", "program": "dft", "energy_above_hull_meV_per_atom": 374, "magnetic_order": "none"}, "notes_on_the_results": {"notes": ["By Löwdin's projections, N2's p orbital along the axis of Vzz holds 1.56 electrons, and the two across it 1.06 each on average; N4's p orbital along the axis of Vzz holds 0.98 electrons, and the two across it 1.55 each on average; N9's p orbital along the axis of Vzz holds 1.49 electrons, and the two across it 1.06 each on average. These counts move charge from anions to cations, so they compare only between sites with like neighbours, and to about 0.03 electron. In our tests such counts followed large changes of a gradient, but not always those of about 10%.", "Where the asymmetry is near 1, Vzz's sign and axis say little."]}, "run_times": {"this_property": ["r²SCAN+rVV10 single point with electric field gradients (80 atoms, 60 k-points): 34 s on 16 vCPUs (Intel Xeon).", "r²SCAN+rVV10 single point (80 atoms, 60 k-points): 76 s on 16 vCPUs (Intel Xeon).", "Together these used 29 vCPU-minutes."]}}